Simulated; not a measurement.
{"formula": "TaNi2Se6", "space_group": "C2/m", "property": "relaxed structure and formation energy", "method": {"name": "r²SCAN+rVV10", "program": "dft", "known_error": "On layered crystals in our tests, it missed measured formation enthalpies by 0.08 eV per atom and volumes by 1.9% on average. Its competing phases and elements may have used any of our builds. Put on one zero, their energies agreed within 0.13 meV per atom in nine of ten, but about one magnetic run in fifty ended in another state."}, "notes": ["A learned potential took the relaxation's first steps, and DFT finished it. No distortion of lower symmetry was looked for, except any that an order of spins or orbitals brings, so the crystal may be unstable against one.", "The values with spin–orbit coupling rest on a further run, with no atom moved and the spins started along c. All the others leave it out.", "The hull is built from a list of measured and predicted phases of these elements, in the same method. Most of those were relaxed by a learned potential and then loosely by DFT, which in a few left the potential's cell as it was.", "In our tests the cohesive energies of 22 transition metals missed by 0.4 eV per atom on average, and a compound carries its elements' errors in proportion.", "The states at the Fermi level are averaged over about 0.1 eV.", "A label such as Se1 counts that element's sites, in the structure's order.", "The formation energy is relative to ferromagnetic fcc Ni, bcc Ta and trigonal Se.", "Our list of phases has no other structure of this formula, so none was compared.", "Without a U, r²SCAN+rVV10 can turn an insulating sulfide or selenide with moments into a metal, as r²SCAN did GaV₄S₈ in our tests, though most such metals had no gap in HSE06 either.", "r²SCAN+rVV10 can give a metal moments that are too large, or that the real one lacks, and can choose the wrong order."], "caution": "Some of these results are doubtful; see the notes after them.", "values": {"formation_energy_eV_per_atom": -0.482, "energy_above_hull_meV_per_atom": 79, "cohesive_energy_eV_per_atom": 4.3, "band_gap_eV": 0.0, "states_at_fermi_level_per_eV_per_atom": 0.35, "unenhanced_sommerfeld_coefficient_mJ_per_K2_per_mol_of_atoms": 0.82, "density_g_per_cm3": 6.95, "volume_Å3_per_atom": 20.49, "magnetic_order": "ferromagnetic", "kind_of_order_is_decided_in_this_method": false, "net_moment_μB_per_formula_unit": 0.9, "formation_energy_with_spin_orbit_eV_per_atom": -0.482, "band_gap_with_spin_orbit_eV": 0.0, "states_at_fermi_level_with_spin_orbit_per_eV_per_atom": 0.37, "dimensions_of_bonding": 2, "is_polar": false, "nearest_neighbours_Å": {"Ni–Se": 2.35, "Ta–Se": 2.56}, "neighbours": {"Ni": "6 Se at 2.35 to 2.45 Å [NiSe₆ octahedron, angles 84 to 96°]", "Ta": "6 Se (2 at 2.56 and 4 at 2.58 Å) [TaSe₆ octahedron, angles 86 to 94°]", "Se1": "3 Ni (1 at 2.35 and 2 at 2.38 Å)", "Se2": "2 Ni at 2.44 Å and 1 Ta at 2.56 Å", "Se3": "1 Ni at 2.45 Å and 2 Ta at 2.58 Å"}, "shortest_distances_of_other_pairs_Å": {"Ni–Ta": 3.45, "Ni–Ni": 3.52, "Ta–Ta": 3.52}, "lowest_mixture_of_other_formulas": [{"formula": "NiSe2", "space_group": "Pa-3", "share_of_atoms": 0.417, "formation_energy_eV_per_atom": -0.346, "structure_is_from": "the Materials Project"}, {"formula": "Ta2Ni3Se8", "space_group": "Pbam", "share_of_atoms": 0.361, "formation_energy_eV_per_atom": -0.685, "structure_is_from": "the Materials Project"}, {"formula": "TaSe3", "space_group": "P2_1/m", "share_of_atoms": 0.222, "formation_energy_eV_per_atom": -0.762, "structure_is_from": "the Materials Project"}], "energy_above_that_mixture_meV_per_atom": 79}, "structure": {"cell": {"a": 13.384, "b": 3.522, "c": 8.146, "beta": 106.21}, "sites": [["Ni", "4i", 0.3335, 0, 0.6718], ["Ta", "2a", 0, 0, 0], ["Se", "4i", 0.1563, 0, 0.5199], ["Se", "4i", 0.1967, 0, 0.1396], ["Se", "4i", 0.4766, 0, 0.218]], "relaxed_in": "r²SCAN+rVV10", "before_relaxation": {"source": "a calculated one from the Alexandria database", "space_group": "C2/m", "cell": {"a": 14.261, "b": 3.552, "c": 8.301, "beta": 109.3}, "sites": [["Ni", "4i", 0.3359, 0, 0.6744], ["Ta", "2a", 0, 0, 0], ["Se", "4i", 0.163, 0, 0.5191], ["Se", "4i", 0.1907, 0, 0.1411], ["Se", "4i", 0.4813, 0, 0.2171]]}}, "notes_on_the_results": {"notes": ["Through its 6 Se, Ni shares edges with 4 Ni and 2 Ta. Through its 6 Se, Ta shares edges with 4 Ni and 2 Ta.", "The strongest bonds, judged by their lengths, form layers, and the shortest contact between those is Se–Se at 3.48 Å.", "The magnetic order is undecided, since the lowest states are too close to rank with confidence."]}, "run_times": {"relaxation_and_ground_state": ["The learned potential PET-OMat, first guess at the structure, which DFT may not use (9 atoms): 12 s on 4 vCPUs (AMD EPYC).", "r²SCAN+rVV10 single point (9 atoms, 60 k-points, spin-polarised): 15 s on 4 vCPUs (AMD EPYC).", "r²SCAN+rVV10 single point, 14 runs (light settings): from 8 s (9 atoms, 288 k-points) to 75 s (36 atoms, 96 k-points, spin-polarised) on 16 vCPUs (AMD EPYC), summing to 6.6 min.", "r²SCAN+rVV10 relaxation, 4 runs (spin-polarised): from 26 s (9 atoms, 480 k-points, 2 steps) to 82 s (18 atoms, 324 k-points, 4 steps) on 16 vCPUs (AMD EPYC), summing to 3.0 min.", "r²SCAN+rVV10 single point, 2 runs (spin-polarised, light settings): 92 s (18 atoms, 144 k-points) and 3.6 min (9 atoms, 288 k-points) on 16 vCPUs (AMD EPYC).", "r²SCAN+rVV10 single point with band energies (9 atoms, 648 k-points, bands at 320 k-points, spin-polarised): 38 s on 16 vCPUs (AMD EPYC).", "r²SCAN+rVV10 single point with density of states (9 atoms, 135 k-points, 1,080-point k-mesh for the density of states, spin-polarised): 16 s on 16 vCPUs (AMD EPYC).", "r²SCAN+rVV10+SOC single point with density of states (9 atoms, 135 k-points, 1,080-point k-mesh for the density of states): 67 s on 16 vCPUs (AMD EPYC).", "Together these used 4.5 vCPU-hours."]}}